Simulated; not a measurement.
{"formula": "C6N3S2F8", "space_group": "P-1", "property": "refractive index and optical absorption", "method": {"name": "r²SCAN+rVV10 by independent particles, moved to HSE06's gap, without excitons, local fields, phonons or spin–orbit coupling", "program": "dft", "known_error": "In our tests on three crystals of molecules or rare-gas atoms the refractive index was 6 to 9% too high, partly because their relaxed cells are denser than the measured ones."}, "notes": ["Local fields, which are strong in a molecule or a molecular ion, would lower the index most along its bonds, and can halve the birefringence.", "The onsets rest on HSE06's gap, which is too narrow in such crystals, and leave out excitons, which lower a real edge and so take back much of that error, or reverse it. In our two tests, that gap lay 0.3 and 0.4 eV above the measured edge of absorption.", "Coordinates of k are in the reciprocal axes of the conventional cell."], "caution": "Some of these results are doubtful; see the notes after them.", "values": {"refractive_index_at_long_wavelengths": 1.98, "electronic_permittivity": 3.97, "refractive_index_at_589_nm": 1.31, "refractive_index_at_589_nm_by_polarisation": {"at 39° from b": 0.0, "at 17° from c": 1.86, "at 24° from a": 2.05}, "birefringence_at_long_wavelengths": 0.44, "birefringence_at_589_nm": 2.055, "abbe_number": null, "onset_of_direct_absorption_at_1_per_μm_eV": 1.31, "onset_above_band_gap_eV": 0.0, "onset_of_direct_absorption_at_10_per_μm_eV": 1.44, "direct_absorption_at_589_nm_per_μm": 0, "efficiency_of_an_ideal_solar_cell_0.5_μm_thick_by_direct_absorption_percent": 20.0}, "structure": {"cell": {"a": 5.704, "b": 7.995, "c": 11.453, "alpha": 111.59, "beta": 99.37, "gamma": 91.15}, "sites": [["C", "2i", 0.0542, 0.1297, 0.2114], ["C", "2i", 0.1784, 0.2577, 0.4464], ["C", "2i", 0.219, 0.1094, 0.3187], ["C", "2i", 0.2945, 0.3956, 0.6972], ["C", "2i", 0.3282, 0.2467, 0.5688], ["C", "2i", 0.4262, 0.3566, 0.8098], ["N", "2i", 0.0778, 0.8468, 0.8672], ["N", "2i", 0.3017, 0.2727, 0.8634], ["N", "2i", 0.3435, 0.5909, 0.1525], ["S", "2i", 0.214, 0.6555, 0.0403], ["S", "2i", 0.4609, 0.2278, 0.978], ["F", "2i", 0.0552, 0.7617, 0.5512], ["F", "2i", 0.0601, 0.4003, 0.7008], ["F", "2i", 0.1742, 0.9453, 0.3209], ["F", "2i", 0.2312, 0.4192, 0.4413], ["F", "2i", 0.2692, 0.0853, 0.5735], ["F", "2i", 0.3792, 0.5566, 0.7005], ["F", "2i", 0.4452, 0.1263, 0.3024], ["F", "2i", 0.4403, 0.7424, 0.4399]], "relaxed_in": "r²SCAN+rVV10", "starting_structure": "a measured one from the Crystallography Open Database"}, "ground_state": {"method": "r²SCAN+rVV10", "program": "dft", "energy_above_hull_meV_per_atom": 307, "magnetic_order": "none"}, "notes_on_the_results": {"notes": ["Every transition is moved up by 0.37 eV, which makes the least direct gap 1.31 eV, as in HSE06. That is also its band gap.", "The transition across r²SCAN+rVV10's least direct gap, at the zone-boundary point k = (0.5, 0.5, −0.5), is weak: its Kane energy 2|p|²/m is 0.38 eV, as a mean over polarisations. No transition at that point up to 3.0 eV higher has a mean Kane energy of 1 eV.", "Some polarisation reaches 1 per μm at 1.31 eV, and each has done so by 3.69 eV. But they don't all reach it at once until 5.18 eV.", "Up to 8 eV, the mean ε₂, smoothed by 0.1 eV, has 7 peaks, of which the lowest in energy and the most prominent are 5.5 at 1.5 eV, 2.3 at 3.8 eV, 1.2 at 4.8 eV and 3.1 at 6.1 eV.", "Light of 589 nm lies above the direct gap, so the index there is the real part of a complex one, which we haven't tested and which can change fast with the wavelength. The mean index rises by 0.4229 from 656 to 486 nm, for an Abbe number of 0.7, which doesn't count, since the crystal absorbs at or near those wavelengths.", "The mean indices, the absorption, its onsets and the efficiency are from n and k averaged over the three principal polarisations, whose permittivities are the eigenvalues of the complex tensor. The electronic permittivity is the mean of those eigenvalues in the static limit, and so needn't be the mean index squared. At 589 nm the three polarisations have indices of 0.00, 1.86 and 2.05, and coefficients 4πk/λ of 16, under 0.01 and under 0.01 per μm. The onsets that are given for single polarisations are for linear ones, which needn't be these. Where the polarisations differ much, a real film or powder can be far from their mean, depending on its grains' size and orientation. For the first polarisation, ε₁ is negative, with next to no ε₂, so no transition absorbs that light and it is reflected. The index, which is the real part of a complex one, is then nearly zero. The coefficient only says how fast the light dies away inside the crystal, and counts as zero in the mean. Strong transitions at lower photon energies push at least one polarisation's ε₁ near or below zero there. Local fields and those transitions' lifetimes would move and weaken that resonance, so the values at this wavelength are only rough.", "Sunlight (AM1.5G) offers 35.6 mA/cm² above the band gap of 1.31 eV, of which a film 500 nm thick on a mirror, with no reflection at its front, absorbs 21.6. With only the radiative loss of a perfect absorber with that gap, a film's efficiency would be 20.0%.", "At photon energies where a polarisation has a negative ε₁ and an ε₂ under 0.05, it reflects light and hardly absorbs it, so its k counts as zero in the absorption, the onsets and the efficiency. That holds for a uniform film, and for these smeared lines, which have no far tails. Lines with tails could absorb much of that light, and so could a film of very fine grains, unless all three ε₁ are negative. Counting that k would raise the efficiency from 20.0 to 29.1%.", "The remaining notes are on the crystal's structure and ground state.", "Its volume ends 7% smaller than in the measured structure from which it began. The calculation leaves out thermal and zero-point expansion.", "In our tests on crystals of molecules, so narrow a gap in r²SCAN+rVV10 was typically 25 to 40% narrower than HSE06's, which may itself be too narrow."]}, "run_times": {"this_property": ["HSE06 single point with band energies (38 atoms, 36 k-points, bands at 4 k-points): 37 s on 32 vCPUs (Intel Xeon).", "r²SCAN+rVV10 single point with independent-particle optics (38 atoms, 72 k-points, 36-point k-mesh for the optics, 213 bands, k·p interpolation between the k-points): 27 s on 16 vCPUs (AMD EPYC).", "r²SCAN+rVV10 single point with independent-particle optics (38 atoms, 72 k-points, 1 k-point for the optics, 48 empty bands): 67 s on 16 vCPUs (Intel Xeon).", "Together these used 45 vCPU-minutes."]}}